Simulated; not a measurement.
{"formula": "WMoCr", "space_group": "Amm2", "property": "Bader charges", "method": {"name": "r²SCAN, with Bader's analysis of the density", "program": "our DFT code", "known_error": "In our tests on over 100 crystals, our DFT code's and VASP's mean charges of an element differed by 0.01 e in the median, and by about 0.3 e at most, in perchlorates, where our DFT code's match a calculation with all the electrons."}, "notes": ["Sites are numbered by element in the order of the structure's list, and are given only where an element's atoms differ by 0.05 e or more.", "A Bader charge is not an oxidation state: in a salt it's usually smaller, and in an alloy it also counts how the atoms share the space.", "Our own script averages the atoms' charges, and gives any maximum of the density on a bond between two like atoms of a non-metal or metalloid to those atoms.", "Electrons between the atoms, as in an electride, count as an atom's unless the density has a maximum there.", "The values leave out spin–orbit coupling.", "The remaining notes are on the crystal's structure and ground state.", "r²SCAN puts the magnetic metals Cr, Fe and Co too low in energy beside many of their compounds, so one that has been made can seem unstable, most of all where that element is among its competing phases."], "caution": "The crystal's structure or ground state is in some doubt; see the notes after the results.", "values": {"mean_charges_e": {"W": -0.22, "Mo": -0.05, "Cr": 0.27}, "charges_of_unlike_sites_e": {"W1": -0.18, "W2": -0.27}, "mean_basin_volumes_Å3": {"W": 16.7, "Mo": 15.3, "Cr": 11.3}}, "structure": {"cell": {"a": 4.354, "b": 3.071, "c": 12.963}, "sites": [["W", "2a", 0, 0, 0], ["W", "2b", 0.5, 0, 0.1692], ["Mo", "2a", 0, 0, 0.3284], ["Mo", "2b", 0.5, 0, 0.4983], ["Cr", "2a", 0, 0, 0.6676], ["Cr", "2b", 0.5, 0, 0.8302]], "relaxed_in": "r²SCAN", "starting_structure": "a calculated one from the Alexandria database"}, "ground_state": {"method": "r²SCAN", "program": "our DFT code", "energy_above_hull_meV_per_atom": 152, "magnetic_order": "antiferromagnetic"}, "notes_on_the_results": {"notes": ["The remaining notes are on the crystal's structure and ground state.", "DFT often gives a metal weak moments that the real one lacks, so this one's may not be real."]}, "run_times": {"this_property": ["Our DFT code, r²SCAN single point with Bader charges (12 atoms, 560 k-points, spin-polarised): 2.1 min on 16 vCPUs (Intel Xeon)."]}}